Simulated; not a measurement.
{"fragment": "MoBr", "formula": "MoBr", "covered_by": "Si*, 24 in the cell, or 17.7 a nm²", "face": "Mo₃Si(110)", "about": "Part of a network of reactions for the thermal atomic layer deposition of Mo3Si on itself. The slab was cut from the crystal at rev-vdW-DF2's lattice (a = 4.891 Å), and is 6.7 Å thick, with its lowest 44% of atoms held and Si outermost. In rev-vdW-DF2 it had the lowest surface energy of 15 endings of 5 low-index faces that aren't polar, each in its smallest cell, at chemical potentials midway between those of the film's equilibria with its two neighbouring solids. In rev-vdW-DF2's tests of this slab with Cl, CO and an adatom, a finer k-mesh than the energies' moved an energy of adsorption by up to 0.008 eV (0.5%), a wider cell (where the site was the same) by 0.005 eV (0.3%), and more held layers by 0.05 eV (3.1%), where the percentages are of those energies' mean size.", "method": "Plane-wave PAW DFT in our DFT code. rev-vdW-DF2 made the structures and vibrations, from starts that learned potentials proposed, and r²SCAN+rVV10, optB88-vdW and RPBE are single points on those structures. optB88-vdW is close kin to rev-vdW-DF2, so their agreement shows little. RPBE has no dispersion, so it binds large fragments too weakly, to the slab and to each other. A star marks what is adsorbed. Energies are electronic, with no zero-point energy unless they say so. PET-MAD ran with D3 dispersion. The slab is Mo48Si24, with its lowest 32 atoms held, in a cell of 1.35 nm² by 25 Å, with a dipole correction. Its k-mesh is 2×2 shifted for structures and 3×3 shifted for energies, which are extrapolated from a Gaussian smearing of 0.2 eV. Each energy had a search for lower electronic states. rev-vdW-DF2's also tested for a magnet, and the other methods have spin only where it found one. In a bond or a structure the slab's atoms are marked (s) and the layer's (l), and z is from the slab's highest atom under the layer alone. Atoms count as bonded within 1.22 times the sum of their covalent radii plus 0.1 Å, and hollows of different stacking aren't told apart. Wavenumbers are with the slab held still, so by the reduced mass the stretch of a bond to one of its atoms is too low, by up to about half where that atom is much the lighter. The layer is held still too, so the stretch of a heavy atom's bond to one of its light atoms can be several times too low. The layer serves as the surface. Its atoms stay near their places in the lowest arrangement found in which all touch the slab, and none of the slab's moves by over about 1.8 Å. Each energy is taken against that layer alone. Whatever the equation names is added to the whole layer. Whether such a layer would form, or last at a process's temperature, isn't tested here.", "the_layer_alone_in_rev-vdW-DF2": {"copies_by_their_bonds": {"Si to 1 Si": 7, "Si to 3 Mo and 2 Si": 5, "Si to 2 Mo and 2 Si": 4, "Si to 1 Mo": 3, "Si to 2 Mo and 1 Si": 2, "Si to 3 Mo and 1 Si": 2, "Si to 3 Mo and 3 Si": 1}, "contacts_of_bonding_length_between_copies": {"Si–Si": 40}}, "known_errors": ["Against 9 binding energies of H, O and small molecules on Ru, Rh and Ir, derived from measurements, the mean absolute error was 0.33 eV (29% of the mean size) in rev-vdW-DF2, 0.49 (43%) in r²SCAN+rVV10, 0.33 (29%) in optB88-vdW and 0.29 (25%) in RPBE. In rev-vdW-DF2, all of them were too strong. RPBE's error is mostly that of NH₃ and two alkanes, which it binds too weakly or not at all. In rev-vdW-DF2, 7 differences between them of over 0.2 eV (0.61 on average) were 25% off, and 100% had the right sign. So rev-vdW-DF2 missed our pass mark (0.2 eV and 25%, with differences under 50% off and 85% right in sign). Trends between faces are barely tested. No measured case had a halogen, a precursor or a large ligand, or was on Mo or a compound.", "In all 26 whole reactions that were checked against tabulated enthalpies (of metal halides, carbonyls and RuO₄), all four methods put the way from the gaseous precursor to the film too far uphill, by a mean 1.6 to 1.9 eV a molecule (47% to 57% of the mean size). Their spread doesn't show this error, and how it's shared among the steps is unknown.", "That check is of clean faces. Among spectators only two values were checked, water's binding among O on Ru and CO's barrier to burning among O on Rh (with 0.44 of a layer, against the measured 0.5), and the mean absolute error was 0.18 eV (20% of the mean size) in rev-vdW-DF2, 0.33 (37%) in r²SCAN+rVV10, 0.18 (21%) in optB88-vdW and 0.27 (30%) in RPBE. These are too few for a pass.", "A lower arrangement may exist. A fragment that is no step's reactant has seldom had such a start.", "Of 161 random states and tops on covered faces, a search twice as long from another seed found one lower by over 0.1 eV for 29 (18%), by 1.12 eV at most, and only a higher one for 25. It found one for 1 of the 2 that had none.", "In 14 random cases with no spin in the narrower cells, VASP's r²SCAN+rVV10 gave the saddles' heights over their two ends within 0.008 eV of this program's on average (1.0% of their mean size), and 0.04 eV at worst."], "search": "The learned potential PET-MAD relaxed 40 starts, and then 16 changes to the lowest. Another learned potential relaxed the lowest again, with more starts. DFT relaxed 5 of the proposed structures.", "reaction": "Mo(solid) + HBr(g) → MoBr* + 0.5 H2(g)", "its_energy_eV": {"covered": {"rev-vdW-DF2": -1.31, "r²SCAN+rVV10": -1.41, "optB88-vdW": -1.32, "RPBE": -1.1, "range": "0.31 eV, 24% of their mean size (0.10 eV without RPBE)", "signs": "agree"}, "clean": {"rev-vdW-DF2": -0.91, "r²SCAN+rVV10": -0.95, "optB88-vdW": -0.99, "RPBE": -0.76}}, "rise_from_the_clean_face_eV": {"rev-vdW-DF2": -0.39, "r²SCAN+rVV10": -0.46, "optB88-vdW": -0.34, "RPBE": -0.34, "range": "0.12 eV, 31% of their mean size (0.12 eV without RPBE)", "signs": "agree"}, "in_rev-vdW-DF2": {"bonded": "Mo to 1 Mo and 6 Si", "bonded_on_the_clean_face": "Mo to 3 Mo and 3 Si", "bonds_to_the_slab_Å": {"Mo1–Si(l)": [2.5, 2.52, 2.54, 2.55, 2.56, 2.57], "Mo1–Mo(s)": [3.38]}, "own_bonds_Å": {"Mo1–Br2": 2.47}, "bader_charge_e": -0.0, "bader_charges_e": {"Mo1": 0.46, "Br2": -0.46}, "work_function_eV": {"the_layer_alone": 4.65, "with_it": 4.93}, "wavenumbers_cm-1": "34 38 119 186 188 256", "structure_Å": "Mo1 0.00 0.00 2.79; Br2 0.49 0.70 5.11; Mo(s) 0.31 0.48 -0.55; Si(l) -0.98 -1.16 0.75; Si(l) -0.15 2.26 1.68; Si(l) 1.72 -1.85 2.44; Si(l) -2.34 0.96 2.44; Si(l) 2.11 0.70 1.64; Si(l) -1.24 -2.25 2.90"}, "doubts": ["Some of these results are doubtful; see the notes after them."], "notes_on_the_results": {"doubts": ["MoBr* moves distant atoms of the slab or the layer by up to 0.58 Å, so its energy may include a change of the face itself.", "In rev-vdW-DF2 1 of 5 starts of MoBr* didn't stay as they were. The lowest of those moved an atom of the surface by 1.7 Å, 0.11 eV below the given state, which may be short-lived."]}, "run_times": ["a search for a fragment's layers with the learned potential PET-MAD (104 atoms): 2,033 s on 16 vCPUs (AMD EPYC).", "anneals by molecular dynamics, and relaxations with a learned potential, and not DFT (96 atoms): 96 s on one shared H100.", "relaxations with a learned potential, and not DFT, 2 runs (96 to 98 atoms): 3 to 12 s each on one shared H100.", "rev-vdW-DF2 relaxation of a slab in our DFT code, 10 runs (96 to 98 atoms): 106 to 364 s each on 16 vCPUs (AMD EPYC, Intel Xeon).", "rev-vdW-DF2 single point on a slab in our DFT code, with a search for lower electronic states, 5 runs (96 to 98 atoms): 51 to 782 s each on 16 vCPUs (AMD EPYC, Intel Xeon).", "a search for a fragment's poses with the learned potential PET-MAD (98 atoms): 300 s on 16 vCPUs (AMD EPYC).", "r²SCAN+rVV10 single point on a slab in our DFT code, with a search for lower electronic states, 2 runs (96 to 98 atoms): 280 to 338 s each on 16 vCPUs (AMD EPYC, Intel Xeon).", "optB88-vdW single point on a slab in our DFT code, with a search for lower electronic states, 2 runs (96 to 98 atoms): 58 to 88 s each on 16 vCPUs (AMD EPYC).", "RPBE single point on a slab in our DFT code, with a search for lower electronic states, 2 runs (96 to 98 atoms): 63 to 104 s each on 16 vCPUs (Intel Xeon).", "rev-vdW-DF2 force constants of an adsorbate by finite differences in our DFT code (98 atoms): 164 s on 16 vCPUs (AMD EPYC)."]}